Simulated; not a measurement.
{"formula": "Co2NiInC", "space_group": "P4/mmm", "property": "magnetic ordering temperature, exchange couplings and magnons", "method": {"name": "r²SCAN linear response, with a classical Monte Carlo", "program": "The DFT code and UppASD 6.0.2"}, "notes": ["The spins are turned slightly, with all the electrons free to relax, and the energy is mapped on E = −Σ J e·e over pairs of unit vectors, so a positive J favours parallel spins.", "The model leaves out anisotropy, which can hold a collinear order against a small gain.", "The Curie–Weiss temperature is much rougher than an ordering temperature, and can have the wrong sign where couplings compete.", "A coupling's neighbours are the number of such pairs that an atom of its first site has, on average.", "The remaining notes are on the crystal's structure and ground state.", "r²SCAN puts the magnetic metals Cr, Fe and Co too low in energy beside many of their compounds, so one that has been made can seem unstable, most of all where that element is among its competing phases.", "r²SCAN can give a metal moments that are too large, or that the real one lacks, and can choose the wrong order."], "caution": "Some of these results are doubtful; see the notes after them.", "values": {"neel_temperature_K": null, "mean_field_temperature_K": null, "curie_weiss_temperature_K": 2050, "model_keeps_the_order": false, "magnon_bandwidth_meV": null, "mean_spins_with_what_they_induce_μB": {"Co": 0.75}, "chief_couplings": [{"pair": "Co–Co", "distance_Å": 2.7, "neighbours": 4, "spins": "opposed", "J_meV": 54.7}, {"pair": "Co–Co", "distance_Å": 3.82, "neighbours": 2, "spins": "parallel", "J_meV": 15.7}, {"pair": "Co–Co", "distance_Å": 3.82, "neighbours": 2, "spins": "parallel", "J_meV": -13.4}, {"pair": "Co–Co", "distance_Å": 3.85, "neighbours": 2, "spins": "parallel", "J_meV": 30.4}, {"pair": "Co–Co", "distance_Å": 5.41, "neighbours": 4, "spins": "parallel", "J_meV": 31.3}, {"pair": "Co–Co", "distance_Å": 5.43, "neighbours": 4, "spins": "parallel", "J_meV": 6.1}, {"pair": "Co–Co", "distance_Å": 5.43, "neighbours": 4, "spins": "parallel", "J_meV": 1.1}, {"pair": "Co–Co", "distance_Å": 8.11, "neighbours": 4, "spins": "opposed", "J_meV": 12.4}]}, "structure": {"cell": {"a": 3.825, "c": 3.849}, "sites": [["Co", "2e", 0, 0.5, 0.5], ["Ni", "1a", 0, 0, 0], ["In", "1c", 0.5, 0.5, 0], ["C", "1b", 0, 0, 0.5]], "relaxed_in": "r²SCAN", "starting_structure": "a calculated one from the Alexandria database"}, "ground_state": {"method": "r²SCAN", "program": "dft", "energy_above_hull_meV_per_atom": 147, "magnetic_order": "antiferromagnetic"}, "notes_on_the_results": {"notes": ["With all its spins parallel, the crystal lies 31 meV per spin above this order in r²SCAN, which is far more than in the model. So its spins don't follow the model, and none of these values can be relied on.", "In this calculation it is a metal.", "All of one atom's couplings add up to: Co −20.9 meV. In such a sum each counts as positive where it favours this order. The model fades them out between 12 and 24 Å, and each sum is of the faded ones, though the chief couplings are given whole. Couplings that aren't listed change these sums markedly. In the model, parallel spins lie 276 meV per spin below this order, with the structure held.", "Cooled in UppASD, the model ends in another collinear order, 280 meV per spin below this order. In that state the Co–Co pairs at 2.70 Å that are opposed in this order have a mean cosine of +1.00, and the Co–Co pairs at 8.11 Å that are opposed in this order have a mean cosine of +1.00.", "In a classical Monte Carlo (UppASD) the cooled state orders at 1810 K, against 2050 K in mean field. Since that state isn't the collinear order that was calculated, neither of its temperatures is given as a value. Couplings from small turns may not hold so far from the calculated order, so they suggest only that turning some spins would lower it. Moments this small change their size as they turn, which the model leaves out, so the temperatures may be wrong by a factor of two or more.", "The response is on a k-mesh of 1,458 points, with a smearing of 0.1 eV.", "A metal's distant couplings converge slowly. In our test on 142 metals of up to 16 atoms, by the force theorem, a k-mesh 1.5 times as fine, with the couplings faded out by 36 Å, changed the mean-field temperature by a median 1%. It changed those stiffnesses and magnon speeds that we would give as values by a median 3%, and one in ten by over 14%, and it reversed the order's stability against small turns in 9 of the metals."]}, "run_times": {"this_property": ["r²SCAN single point (5 atoms, 250 k-points, spin-polarised, light settings): 5 s on 4 vCPUs (AMD EPYC).", "r²SCAN single point with exchange couplings (5 atoms, 1,458 k-points, spin-polarised): 11 min on 4 vCPUs (Intel Xeon).", "UppASD, classical Heisenberg Monte Carlo temperature scan with the model's ground state (2 spins and 2,044 couplings per cell, supercells of some thousands of spins): 11 min on 4 vCPUs (AMD EPYC).", "Together these used 88 vCPU-minutes."]}}